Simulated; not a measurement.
{"material": "amorphous In₈₃W₁₇ oxide", "nominal_atomic_percent": {"In": 30.13, "O": 63.7, "W": 6.17}, "how_its_cells_were_made": "The learned potential PET-MAD-S 1.6 cooled 6 melts of about 100 atoms (starting temperature 3000 to 3600 K) at 65 to 80 K/ps, with its pressure corrected to DFT's, to 45% of their starting temperature, and then to 300 K in a few ps. VASP, in r²SCAN+rVV10 without spin, then relaxed each glass's atoms and volume at 0 K. Springs kept the hot anions from pairing. So fast a quench leaves more disorder than a real glass has, and the composition may really crystallise or unmix.", "cell": "Number 3 of 6. One cell's values scatter about the glass's.", "atoms_in_the_cell": {"In": 30, "O": 63, "W": 6}, "structure": {"method": "A learned potential's quench, last relaxed in r²SCAN+rVV10 by our DFT code.", "cubic_cell_side_angstrom": 10.95, "positions_angstrom": {"In": [[0.03, 2.48, 9.0], [5.05, 4.99, 0.09], [0.45, 1.06, 2.76], [1.52, 5.8, 0.47], [3.97, 4.27, 5.4], [2.57, 10.87, 8.66], [1.79, 3.86, 3.09], [6.88, 7.03, 1.66], [2.45, 2.81, 0.06], [9.44, 3.99, 4.09], [6.8, 3.87, 2.3], [4.84, 2.96, 8.35], [9.49, 7.75, 0.22], [7.46, 0.54, 8.5], [8.75, 10.07, 2.38], [9.61, 4.78, 0.9], [9.43, 6.4, 7.37], [8.89, 1.74, 0.37], [2.14, 9.68, 4.76], [7.01, 6.16, 5.4], [7.89, 9.52, 5.67], [6.81, 7.78, 8.85], [4.81, 0.25, 6.27], [3.63, 6.72, 2.8], [4.12, 7.81, 6.53], [7.26, 3.0, 6.21], [3.84, 1.35, 2.96], [1.39, 9.37, 1.04], [3.88, 8.03, 10.27], [7.64, 4.38, 9.32]], "O": [[5.88, 0.19, 9.82], [0.21, 5.27, 7.57], [7.31, 0.44, 1.21], [3.04, 4.13, 7.38], [8.01, 4.86, 7.03], [2.61, 9.61, 10.3], [4.42, 0.29, 1.2], [10.78, 2.2, 6.99], [5.68, 9.07, 5.71], [0.63, 10.64, 7.99], [10.37, 8.25, 7.73], [2.6, 7.54, 1.13], [4.93, 8.65, 2.13], [5.57, 4.8, 9.05], [7.79, 7.64, 6.68], [9.44, 0.75, 9.28], [1.47, 4.07, 9.53], [9.76, 0.29, 3.96], [10.56, 8.61, 1.96], [0.6, 4.02, 1.32], [2.39, 6.73, 7.0], [1.83, 10.39, 2.78], [4.31, 10.74, 4.25], [7.0, 2.6, 10.91], [6.9, 10.24, 3.64], [5.38, 5.62, 2.22], [3.2, 4.65, 0.99], [0.62, 6.3, 2.7], [3.67, 8.18, 4.35], [4.9, 8.35, 8.42], [9.51, 10.7, 6.58], [5.05, 5.97, 5.98], [2.14, 2.01, 1.94], [6.89, 0.34, 6.49], [9.72, 6.01, 4.84], [1.53, 1.35, 9.87], [2.77, 5.39, 4.08], [8.96, 8.59, 4.02], [10.64, 6.21, 10.64], [4.5, 2.57, 10.47], [8.88, 2.31, 5.25], [7.35, 5.09, 0.55], [5.24, 2.77, 6.18], [7.06, 2.57, 8.26], [10.7, 9.28, 10.24], [8.97, 6.41, 2.22], [7.3, 4.36, 4.32], [0.61, 8.21, 4.62], [1.08, 0.52, 5.24], [2.62, 6.36, 9.57], [5.47, 2.37, 2.13], [6.47, 7.53, 3.82], [0.19, 2.79, 4.06], [9.47, 3.46, 10.1], [8.19, 9.5, 8.71], [8.37, 6.52, 9.3], [5.65, 7.11, 10.75], [8.83, 3.23, 2.16], [10.16, 0.39, 1.25], [7.86, 8.73, 0.93], [3.11, 9.79, 6.68], [3.14, 2.72, 4.32], [3.99, 1.14, 7.92]], "W": [[10.35, 1.09, 5.62], [10.15, 9.8, 8.6], [10.39, 7.32, 3.6], [5.47, 9.14, 3.76], [1.93, 5.39, 8.1], [5.79, 1.15, 0.41]]}}, "density": {"method": "The volume that VASP's r²SCAN+rVV10 gave after the learned potential's quench.", "known_error": "It was 4% from the measured density (root mean square) in 45 oxide glasses and dense films.", "g_per_cm3": 7.03}, "thermal_conductivity": {"method": "Calculated by the harmonic theory of Allen and Feldman, in r²SCAN+rVV10 without spin, by our plane-wave PAW DFT code. That relaxed the cell's atoms again at its volume, to 0.003 eV/Å, and found its force constants by perturbation theory, at 500 eV and Γ. They were interpolated to 4×4×4 wavevectors, with the long-ranged forces of the Born charges. A mode's diffusivity sums its couplings to the others by the heat flux, and we gave that sum's delta function a Gaussian's standard deviation of 1 meV, which is four spacings of the lower half of the modes. The modes have Bose–Einstein statistics, and the structure is frozen at every temperature. Anharmonicity, the long free paths of sound waves, any electrons' heat and a film's interfaces are left out.", "known_error": "It usually reads low, and it failed its check on films. For about 55 bulk oxide glasses at room temperature, it gave a median 0.8 of the measured value, and 0.65 to 1.1 for eight in ten. About a quarter of those were measured as diffusivities, which we multiplied by our own heat capacities. For 19 oxide and nitride films the median was 0.8 too, but that range was 0.5 to 1.6, and it predicted the changes between one laboratory's films no better than assuming none. In–Zn and In–Ga–Zn oxides read 0.45 to 0.75, and no oxide of Hf or Zr could be checked. Other temperatures are nearly unchecked, and the cold values can be much lower still, as Si₃N₄'s was at 100 K.", "at_300_k_w_per_m_k": 0.705, "along_x_y_and_z_at_300_k_w_per_m_k": [0.715, 0.73, 0.668], "by_temperature_w_per_m_k": {"100 K": 0.397, "150 K": 0.519, "200 K": 0.604, "250 K": 0.663, "300 K": 0.705, "400 K": 0.755, "500 K": 0.783, "600 K": 0.799}}, "dielectric_response": {"method": "Perturbation theory in r²SCAN+rVV10 by our DFT code, on a shifted 2×2×2 mesh, with the ions' part from the harmonic modes at Γ. One soft mode can dominate that part in a cell.", "known_error": "These weren't themselves checked against measurements. In 356 oxide cells both constants were a median 2% above those of a method in VASP, whose static constant erred by about 25% against measured oxides. That one was 1.6 to 1.8 times too high for five of nine films with much La or Zr, and only 0.4 to 0.6 of the four highest measured constants, those of Nb₂O₅, SrTa₂O₆, LaLuO₃ and a bismuth borate.", "electronic_dielectric_constant": 4.46, "static_dielectric_constant": 21.5, "mean_born_charges_e": {"In": 3.38, "O": -2.2, "W": 6.15}}, "run_times": ["r²SCAN+rVV10 relaxation, perturbation theory with a field and Allen–Feldman sums in our DFT code (99 atoms): 506 s on 16 vCPUs (AMD EPYC)."]}